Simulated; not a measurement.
{"formula": "Ba2Cu2USe5", "space_group": "C2/m", "property": "dielectric response", "method": {"name": "r²SCAN+rVV10 finite displacements for the vibrations and the Born charges, by forces and Berry phases, and PBEsol+U (U = 4 eV on uranium) perturbation theory for the electronic permittivity, at 0 K, in its magnetic order", "program": "dft", "known_error": "In our tests on magnetic insulators, nearly all with a U, PBEsol's electronic permittivity on its own structures was typically 17% above the measured one (17 crystals, whose mean errors ran from 5 to 40%), and in CrN, where it stood in as it does here, both permittivities were about 35% above those of one measured film."}, "notes": ["The indices and the reflectance, at normal incidence, hold well below the gap and above the vibrations, and the polarisability is by Clausius and Mossotti's relation. A single permittivity is a mean over directions, and the single index and the reflectance follow from the mean electronic permittivity. The principal indices are listed lowest first, and the birefringence is their spread.", "Tensors have x along a and y in the plane of a and b, and a Born tensor is that of the atom at its site's listed position, with a row for each direction of the field. An element's sites are numbered in the structure's order.", "The listed frequencies are harmonic, at Γ and transverse, with each degenerate set given once. Stability away from Γ wasn't calculated.", "The values leave out spin–orbit coupling.", "The remaining notes are on the crystal's structure and ground state.", "A partly filled 5f shell has several states in r²SCAN, and a calculation can end in one that is up to 0.1 eV per atom above the lowest, with another gap and another ranking of the magnetic orders.", "The ground state's moments on uranium are the spins alone, without the orbital moments that spin–orbit coupling brings. The real moments on uranium, and their order, may be quite different, or they may vanish.", "r²SCAN puts the filled 5f levels of uranium too high and the empty ones too low, so the real gap may be much wider than r²SCAN's.", "r²SCAN+rVV10 can choose the wrong magnetic order, or give one to a crystal that really has none."], "caution": "Some of these results are doubtful; see the notes after them.", "structure": {"cell": {"a": 14.038, "b": 4.226, "c": 9.679, "beta": 115.99}, "sites": [["Ba", "4i", 0.1753, 0, 0.7003], ["Cu", "4i", 0.4478, 0, 0.708], ["U", "2a", 0, 0, 0], ["Se", "2d", 0, 0.5, 0.5], ["Se", "4i", 0.1474, 0, 0.3107], ["Se", "4i", 0.3833, 0, 0.0624]], "relaxed_in": "r²SCAN+rVV10", "starting_structure": "a calculated one from the Materials Project"}, "values": {"static_permittivity": 15.1, "electronic_permittivity": 8.54, "ionic_permittivity": 6.52, "refractive_index": 2.92, "principal_refractive_indices": [2.732, 2.99, 3.036], "birefringence": 0.303, "reflectance_below_the_gap": 0.24, "electronic_polarisability_Å3_per_formula_unit": 44.1, "static_permittivity_tensor": [[13.6, 0, -0.6], [0, 15.6, 0], [-0.6, 0, 15.9]], "electronic_permittivity_tensor": [[7.8, 0, -0.69], [0, 8.94, 0], [-0.69, 0, 8.88]], "born_charges_e": [{"site": "Ba", "mean": 2.89, "tensor": [[3.3, 0, 0.35], [0, 2.61, 0], [0.48, 0, 2.75]]}, {"site": "Cu", "mean": 0.67, "tensor": [[0.64, 0, -0.22], [0, 0.6, 0], [-0.52, 0, 0.77]]}, {"site": "U", "mean": 3.83, "tensor": [[1.99, 0, -0.17], [0, 5.38, 0], [0.18, 0, 4.12]]}, {"site": "Se1", "mean": -2.33, "tensor": [[-2.25, 0, -0.09], [0, -1.99, 0], [0.18, 0, -2.74]]}, {"site": "Se2", "mean": -2.02, "tensor": [[-1.61, 0, -0.15], [0, -1.68, 0], [-0.62, 0, -2.75]]}, {"site": "Se3", "mean": -2.29, "tensor": [[-2.2, 0, 0.16], [0, -3.22, 0], [0.48, 0, -1.46]]}], "infrared_active_frequencies_cm-1": [55, 59, 75, 78, 88, 97, 128, 135, 139, 150, 160, 171, 176, 182, 220], "permittivity_that_each_adds": [0.82, 0.13, 0.01, 0.65, 0.86, 0.02, 0.35, 1.59, 0.27, 0.63, 0.42, 0.15, 0.22, 0.36, 0.05], "other_optical_frequencies_cm-1": [62, 64, 86, 87, 100, 120, 132, 141, 152, 169, 178, 186], "highest_polar_longitudinal_frequency_cm-1": 223}, "ground_state": {"method": "r²SCAN+rVV10", "program": "dft", "energy_above_hull_meV_per_atom": 0, "magnetic_order": "ferromagnetic", "kind_of_order_is_decided_in_this_method": false}, "notes_on_the_results": {"notes": ["Perturbation theory here doesn't take r²SCAN with spin, so the electronic permittivity is PBEsol+U's, on the same structure. HSE06 gave no electronic permittivity. The response to a field didn't converge with the k-points of our usual mesh, and no finer one was run. So PBEsol stood in for HSE06, with a U of 4 eV on uranium. In our tests PBEsol+U's value was 8 to 34% above HSE06's in seven magnets, and 81% in one with a narrow gap, so it doesn't compare well with another crystal's in HSE06.", "Of the 6.52 that the ions add to the mean permittivity, 1.59 comes from the vibration at 135 cm⁻¹ (kinetic energy 66% Se, 23% Ba and 11% U), 0.86 from that at 88 cm⁻¹ (39% Ba, 37% Cu and 22% Se) and 0.82 from that at 55 cm⁻¹ (42% Ba, 35% Se and 16% U). The polar vibrations' mean frequency, weighted by what each adds and taken over inverse squares, is 95 cm⁻¹.", "The lowest optical vibration's kinetic energy is 42% Ba, 35% Se and 16% U, and the highest one's 72% Se and 25% Cu.", "With so narrow a gap the electronic permittivity can be far off.", "The structure's symmetry forbids piezoelectricity.", "For comparison, the crystal was relaxed again and calculated wholly in PBEsol, with a U of 4 eV on uranium, without dispersion forces. Its volume there is 2.5% smaller. Its gap on the k-mesh is then 0.46 eV. That gives a mean electronic permittivity of 8.77 and a static one of 16.1, with the lowest vibration at 54 cm⁻¹. That relaxation, and any run in PBEsol with phonons or Berry phases, count in this record's times, but not in its values.", "The first run for the vibrations ended in a higher state of the electrons than the relaxed crystal's, as did one or more of those for the Born charges. All were repeated from electrons that have the relaxed crystal's energy, and the first runs count only in this record's times.", "The remaining notes are on the crystal's structure and ground state.", "The magnetic order is undecided, since the states that were compared may fill their orbitals differently."]}, "run_times": {"this_property": ["r²SCAN+rVV10 finite-difference Γ-point phonons with their ground state (10 atoms, 144 k-points, spin-polarised): 26 min on 16 vCPUs (Intel Xeon).", "r²SCAN+rVV10 finite-difference Γ-point phonons with their ground state, after 2 single points that found their start (10 atoms, 144 k-points, spin-polarised): 38 min on 16 vCPUs (Intel Xeon).", "r²SCAN+rVV10 single point with Berry-phase polarisation, 21 runs (10 atoms, 9×9×9 k-mesh, spin-polarised): 5.4 to 35 min each on 16 vCPUs, summing to 6.0 h.", "r²SCAN+rVV10 series of single points with Berry-phase polarisation, all started from the first one's electrons, 4 runs (10 atoms, 9×9×9 k-mesh, spin-polarised): from 41 min (4 cells) to 91 min (7 cells) on 16 vCPUs (Intel Xeon), summing to 4.1 h.", "HSE06 single point (10 atoms, 36 k-points, spin-polarised): 6.7 min on 16 vCPUs (AMD EPYC).", "HSE06 DFPT permittivity and Born charges with their ground state (10 atoms, 36 k-points, spin-polarised): 40 min on 32 vCPUs (Intel Xeon).", "PBEsol+U single point, 7 runs (10 atoms, spin-polarised): from 18 s (24 k-points, light settings) to 4.4 min (36 k-points) on 4 vCPUs (Intel Xeon), summing to 9.2 min.", "PBEsol+U single point (10 atoms, 192 k-points, spin-polarised): 9.6 min on 16 vCPUs (Intel Xeon).", "PBEsol+U search for the lowest filling of the orbitals, 3 runs (10 atoms, spin-polarised, light settings): from 20 s to 5.0 min (both of those: 16 k-points) on 4 vCPUs (Intel Xeon), summing to 6.0 min.", "PBEsol+U single point with band energies, 3 runs (10 atoms, spin-polarised): from 48 s (160 k-points, bands at 14 k-points) to 85 s (160 k-points, bands at 310 k-points) on 16 vCPUs (Intel Xeon), summing to 3.5 min.", "PBEsol+U single point with band energies (10 atoms, 144 k-points, bands at 14 k-points, spin-polarised): 2.3 min on 4 vCPUs (Intel Xeon).", "PBEsol+U DFPT permittivity and Born charges with their ground state (10 atoms, 144 k-points, 1,296-point k-mesh for the field's response in a reduced basis, spin-polarised): 21 min on 32 vCPUs (Intel Xeon).", "PBEsol+U relaxation, 3 runs (10 atoms, spin-polarised): from 2.4 min (81 k-points, 7 steps) to 3.6 min (160 k-points, 2 steps) on 16 vCPUs, summing to 9.1 min.", "PBEsol+U DFPT Γ-point phonons, permittivity and Born charges with their ground state (10 atoms, 160 k-points, spin-polarised): 30 min on 32 vCPUs (Intel Xeon).", "Together these used 236 vCPU-hours."]}}